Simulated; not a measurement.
{"material": "HfO2 with Sc on 9.38% of the cation sites and V on 9.38% of the cation sites, stress-free", "series": ["Fluorite oxides with 3 Sc on cation sites and 3 V on cation sites, in a cell of 32 formula units, stress-free: the host changes", "HfO2 with 3 X on cation sites and 3 V on cation sites, in a cell of 32 formula units, stress-free: the element X changes", "HfO2 with n Sc on cation sites and n V on cation sites, in a cell of 32 formula units, stress-free: the number n changes"], "method": "Plane-wave PAW DFT in our DFT code, with static nuclei, in a neutral periodic cell of 32 formula units, Hf26Sc3V3O64. Structures were searched with the learned potential PET-MAD, which also proposed the steps, and relaxed on r²SCAN+rVV10's forces at the k-point (¼, ¼, ¼). Values in r²SCAN, PBEsol and LDA are each relaxed again in that functional, on its own lattice, and HSE06's are single points on the r²SCAN+rVV10 structures. Energies, gaps and charges are taken on four k-points that include Γ, after a search for lower electronic states, which also tries spin in the main method, and in the others if the gap is narrow. A gap is between the last filled and the first empty level there, a defect's included. The smooth cutoff is centred at 570 eV, or 510 eV in HSE06. The cell's edges are free and its angles held, but for the monoclinic phase's own. The polar phase's long axis is a, its polar and spacer layers alternate along b, and its polar axis is c. Space groups are those of the pure oxides. Each phase was tested for a plateau by relaxing its atoms further, towards 0.001 eV/Å, and then its cell if they moved, and any fall of over 0.5 meV per formula unit was kept. The cations are in one fixed quasi-random arrangement. Coordinations are Hoppe's effective ones, with their weighted bond lengths. The search for the tetragonal phase leans against forms in which Hf and Zr lose their eighth bond, and of two searches for a sevenfold phase, one that keeps it whole is preferred to one that half collapses. Two cells' levels are lined up by the mean electrostatic potential at their O atoms. There is no vibrational, surface or interface energy.", "known_errors": ["The checks against measurements give mean differences, for r²SCAN+rVV10 unless another method is named. Our marks were set beforehand. A value's is in brackets, and changes between compositions or stresses have to be within 50% of their size, with 80% going the right way.", "The polar phase's lattice constants, against measured ones of HfO2 with Ce, Y or Zr and of ZrO2: 0.6% off on 16 values (mark 1%). This met our marks.", "The HSE06 gap, against a film of Hf0.5Zr0.5O2: 6% too high on 1 value (mark 10%). This met our marks.", "The tetragonal phase's energy over the monoclinic's at 0 K, against the heats of that change in hot HfO2 and ZrO2: 28% too high on 2 values (mark 30%); the change is 98% off. This missed our marks.", "Whether the dopants with which one lab found a high remanent polarisation (Y, La, Sr, Ba, Nd, Sm and Er) favour polar over monoclinic HfO2, at 6.25%, more than those with a low one (Al, Ga, In, Mg, Co and Ni): 42 of 42 pairs go the right way. This met our marks. The order within either group wasn't tested.", "Which way HfO2's phases move with more Y, Sr, Ba, Mg or Ce, against experiment: 5 of 6 go the right way. This met our marks. The wrong one is Mg's.", "Other dopants weren't checked, nor the effects of vacancies or strain.", "VASP's r²SCAN+rVV10 differs by 6% on 23 energies (of 36 meV per formula unit on average).", "In undoped crystals, on 33 energies (of 47 meV per formula unit on average), the differences from the RPA are 6% for r²SCAN+rVV10, 33% for r²SCAN, 13% for PBEsol, 35% for LDA and 50% for HSE06.", "A doped cell's stress-free phases are searched twice, the second time harder. So a lower form may remain.", "Another quasi-random arrangement of the dopants changed 84 energies between phases by 24% on average, and 28 meV per formula unit at most."], "doubts": ["Some of these results are doubtful; see the notes after them."], "energy_over_the_polar_phase_meV_per_formula_unit": {"monoclinic (P2₁/c)": {"r²SCAN+rVV10": -33.1, "r²SCAN": -46.9, "PBEsol": -46.9, "LDA": -40.1, "HSE06": -54.6, "methods_agree_on_the_sign": "yes"}, "antipolar orthorhombic (Pbca)": {"r²SCAN+rVV10": 5.8, "r²SCAN": 17.1, "PBEsol": 7.1, "LDA": -3.1, "HSE06": 29.1, "methods_agree_on_the_sign": "no"}, "tetragonal (P4₂/nmc)": {"r²SCAN+rVV10": -4.6, "r²SCAN": -4.6, "PBEsol": -1.1, "LDA": -0.8, "HSE06": -14.8, "methods_agree_on_the_sign": "too close to tell"}, "non-polar orthorhombic (Pbcn)": {"r²SCAN+rVV10": 22.9, "r²SCAN": -12.2, "PBEsol": 23.3, "LDA": 72.7, "HSE06": -33.6, "methods_agree_on_the_sign": "no"}}, "lowest_of_these": {"r²SCAN+rVV10": "monoclinic", "r²SCAN": "monoclinic", "PBEsol": "monoclinic", "LDA": "monoclinic", "HSE06": "monoclinic"}, "r²SCAN+rVV10_over_the_polar_phase_in_two_other_quasi_random_arrangements_searched_once_meV_per_formula_unit": ["no polar phase was found", {"monoclinic": -29.0, "antipolar": 5.3, "tetragonal": 15.3, "Pbcn": 17.9}], "changes": {"from": "HfO2, stress-free", "the monoclinic (P2₁/c) phase's energy over the polar phase's, in meV per formula unit": {"r²SCAN+rVV10": 11.1, "r²SCAN": 14.8, "PBEsol": 13.9, "LDA": 9.5, "HSE06": 14.7, "methods_agree_on_the_sign": "yes"}, "the antipolar orthorhombic (Pbca) phase's energy over the polar phase's, in meV per formula unit": {"r²SCAN+rVV10": 25.6, "r²SCAN": 33.1, "PBEsol": 23.8, "LDA": 15.5, "HSE06": 42.5, "methods_agree_on_the_sign": "yes"}, "the tetragonal (P4₂/nmc) phase's energy over the polar phase's, in meV per formula unit": {"r²SCAN+rVV10": -85.9, "r²SCAN": -87.3, "PBEsol": -76.4, "LDA": -69.1, "HSE06": -92.0, "methods_agree_on_the_sign": "yes"}, "the non-polar orthorhombic (Pbcn) phase's energy over the polar phase's, in meV per formula unit": {"r²SCAN+rVV10": -43.0, "r²SCAN": -32.6, "PBEsol": -39.3, "LDA": -50.3, "HSE06": -29.5, "methods_agree_on_the_sign": "yes"}, "the polar phase's gap, in eV": {"r²SCAN+rVV10": -3.12, "r²SCAN": -3.08, "PBEsol": -2.71, "LDA": -2.74, "HSE06": -3.16, "methods_agree_on_the_sign": "yes"}, "the polar phase's last filled and first empty levels, in eV": {"HSE06": [0.13, -3.04]}}, "phases": {"polar orthorhombic (Pca2₁)": {"search": "PET-MAD relaxed 51 starts, of which 51 kept this phase, and r²SCAN+rVV10 refined 4.", "r²SCAN+rVV10": {"a_b_c_A": [5.253, 4.986, 5.031], "volume_per_cation_site_A3": 32.95, "by_element": {"Sc": {"coordination": 6.3, "bond_A": 2.139, "bader_charge_e": 2.13}, "Hf": {"coordination": 6.6, "bond_A": 2.12, "bader_charge_e": 2.73}, "V": {"coordination": 4.5, "bond_A": 1.821, "bader_charge_e": 2.36}, "O": {"coordination": 3.1, "bond_A": 2.076, "bader_charge_e": -1.32}}, "mean_anion_shifts_from_fluorite_A": {"tetragonal_along_a": 0.385, "polar_along_c": 0.245, "antipolar_along_c": 0.284}, "rms_shift_from_the_pure_phase_A": 0.18}, "r²SCAN": {"a_b_c_A": [5.279, 4.999, 5.049]}, "PBEsol": {"a_b_c_A": [5.251, 4.987, 5.03]}, "LDA": {"a_b_c_A": [5.184, 4.943, 4.978]}, "gap_eV": {"r²SCAN+rVV10": 1.86, "r²SCAN": 1.9, "PBEsol": 1.67, "LDA": 1.63, "HSE06": 2.98}}, "monoclinic (P2₁/c)": {"search": "PET-MAD relaxed 51 starts, of which 51 kept this phase, and r²SCAN+rVV10 refined 2.", "r²SCAN+rVV10": {"a_b_c_A": [5.296, 5.066, 5.116], "angles_deg": [90.0, 90.0, 98.7], "volume_per_cation_site_A3": 33.92, "by_element": {"Sc": {"coordination": 6.1, "bond_A": 2.124, "bader_charge_e": 2.11}, "Hf": {"coordination": 6.5, "bond_A": 2.115, "bader_charge_e": 2.72}, "V": {"coordination": 4.5, "bond_A": 1.828, "bader_charge_e": 2.37}, "O": {"coordination": 3.1, "bond_A": 2.073, "bader_charge_e": -1.31}}}, "r²SCAN": {"a_b_c_A": [5.323, 5.085, 5.12], "angles_deg": [90.0, 90.0, 98.7]}, "PBEsol": {"a_b_c_A": [5.284, 5.065, 5.123], "angles_deg": [90.0, 90.0, 99.1]}, "LDA": {"a_b_c_A": [5.215, 5.015, 5.09], "angles_deg": [90.0, 90.0, 99.3]}, "gap_eV": {"r²SCAN+rVV10": 2.08, "r²SCAN": 2.16, "PBEsol": 1.75, "LDA": 1.59, "HSE06": 3.19}, "last_filled_and_first_empty_levels'_shifts_from_the_polar_phase_eV": {"HSE06": [0.06, 0.28]}}, "antipolar orthorhombic (Pbca)": {"search": "PET-MAD relaxed 51 starts, of which 51 kept this phase, and r²SCAN+rVV10 refined 2.", "r²SCAN+rVV10": {"a_b_c_A": [5.186, 4.95, 5.021], "volume_per_cation_site_A3": 32.22, "by_element": {"Sc": {"coordination": 6.7, "bond_A": 2.154, "bader_charge_e": 2.13}, "Hf": {"coordination": 6.8, "bond_A": 2.126, "bader_charge_e": 2.73}, "V": {"coordination": 5.2, "bond_A": 1.903, "bader_charge_e": 2.35}, "O": {"coordination": 3.3, "bond_A": 2.094, "bader_charge_e": -1.32}}}, "r²SCAN": {"a_b_c_A": [5.197, 4.967, 5.038]}, "PBEsol": {"a_b_c_A": [5.184, 4.95, 5.02]}, "LDA": {"a_b_c_A": [5.14, 4.906, 4.971]}, "gap_eV": {"r²SCAN+rVV10": 1.96, "r²SCAN": 1.94, "PBEsol": 1.71, "LDA": 1.72, "HSE06": 3.1}, "last_filled_and_first_empty_levels'_shifts_from_the_polar_phase_eV": {"HSE06": [-0.09, 0.03]}}, "tetragonal (P4₂/nmc)": {"search": "PET-MAD relaxed 75 starts, of which 75 kept this phase, and r²SCAN+rVV10 refined 7.", "r²SCAN+rVV10": {"a_b_c_A": [5.063, 5.192, 5.012], "volume_per_cation_site_A3": 32.94, "by_element": {"Sc": {"coordination": 6.1, "bond_A": 2.131, "bader_charge_e": 2.14}, "Hf": {"coordination": 6.4, "bond_A": 2.123, "bader_charge_e": 2.74}, "V": {"coordination": 4.0, "bond_A": 1.75, "bader_charge_e": 2.33}, "O": {"coordination": 2.9, "bond_A": 2.054, "bader_charge_e": -1.32}}, "rms_shift_from_the_pure_phase_A": 0.27, "share_of_Hf_and_Zr_with_eight_bonds_of_those_that_vacancies_allow": 0.58}, "r²SCAN": {"a_b_c_A": [5.076, 5.22, 5.021]}, "PBEsol": {"a_b_c_A": [5.063, 5.185, 5.012]}, "LDA": {"a_b_c_A": [5.019, 5.118, 4.972]}, "gap_eV": {"r²SCAN+rVV10": 2.41, "r²SCAN": 2.4, "PBEsol": 2.12, "LDA": 2.12, "HSE06": 3.57}, "last_filled_and_first_empty_levels'_shifts_from_the_polar_phase_eV": {"HSE06": [-0.07, 0.53]}}, "non-polar orthorhombic (Pbcn)": {"search": "PET-MAD relaxed 51 starts, of which 51 kept this phase, and r²SCAN+rVV10 refined 2.", "r²SCAN+rVV10": {"a_b_c_A": [5.685, 4.859, 5.157], "volume_per_cation_site_A3": 35.61, "by_element": {"Sc": {"coordination": 5.7, "bond_A": 2.094, "bader_charge_e": 2.14}, "Hf": {"coordination": 5.7, "bond_A": 2.072, "bader_charge_e": 2.73}, "V": {"coordination": 4.9, "bond_A": 1.841, "bader_charge_e": 2.39}, "O": {"coordination": 2.7, "bond_A": 2.034, "bader_charge_e": -1.32}}}, "r²SCAN": {"a_b_c_A": [5.717, 4.862, 5.175]}, "PBEsol": {"a_b_c_A": [5.69, 4.861, 5.153]}, "LDA": {"a_b_c_A": [5.612, 4.837, 5.1]}, "gap_eV": {"r²SCAN+rVV10": 2.43, "r²SCAN": 2.43, "PBEsol": 2.18, "LDA": 2.2, "HSE06": 3.59}, "last_filled_and_first_empty_levels'_shifts_from_the_polar_phase_eV": {"HSE06": [-0.27, 0.35]}}}, "r²SCAN+rVV10_structure_of_the_polar_phase": {"cell_A": [[10.506, 0.0, 0.0], [0.0, 9.972, 0.0], [0.0, 0.0, 10.062]], "fractional_positions": {"Sc": "0.0189 0.0097 0.0010; 0.4856 0.2417 0.2627; 0.5168 0.5046 0.5071", "Hf": "0.0174 0.0075 0.5009; 0.9871 0.2421 0.2537; 0.9872 0.2444 0.7504; 0.0273 0.5094 0.9995; 0.0083 0.5080 0.4927; 0.9811 0.7535 0.2570; 0.9822 0.7409 0.7459; 0.2342 0.0133 0.2450; 0.2303 0.0112 0.7549; 0.2679 0.2421 0.9953; 0.2710 0.2407 0.5006; 0.2363 0.5124 0.7451; 0.2768 0.7402 0.9997; 0.2593 0.7331 0.4881; 0.5187 0.0181 0.0032; 0.5140 0.0064 0.4957; 0.4861 0.2408 0.7504; 0.5281 0.5143 0.9903; 0.4892 0.7496 0.2558; 0.7340 0.0143 0.2481; 0.7442 0.9997 0.7604; 0.7684 0.2430 0.9955; 0.7660 0.2347 0.5072; 0.7336 0.5136 0.7456; 0.7785 0.7413 0.9979; 0.7577 0.7298 0.4891", "V": "0.2246 0.4962 0.2587; 0.4612 0.7581 0.7472; 0.7081 0.4852 0.2554", "O": "0.1373 0.1571 0.1276; 0.1169 0.1450 0.3753; 0.1345 0.1451 0.6248; 0.1230 0.1483 0.8738; 0.0628 0.4171 0.1905; 0.1812 0.4094 0.4190; 0.0687 0.4114 0.6735; 0.1893 0.4111 0.9231; 0.1806 0.6133 0.1282; 0.1073 0.6420 0.3705; 0.1323 0.6447 0.6200; 0.1221 0.6503 0.8754; 0.0709 0.9115 0.1781; 0.1800 0.9061 0.4253; 0.0718 0.9081 0.6768; 0.1901 0.9101 0.9304; 0.3830 0.1202 0.1271; 0.3668 0.0992 0.3779; 0.3849 0.0987 0.6279; 0.3699 0.1049 0.8768; 0.3100 0.3750 0.1819; 0.4304 0.3372 0.4350; 0.3186 0.3399 0.6799; 0.4371 0.3426 0.9301; 0.4302 0.6424 0.1020; 0.3431 0.6019 0.3459; 0.3838 0.6138 0.6187; 0.3736 0.6076 0.8646; 0.3216 0.8497 0.1726; 0.4257 0.8349 0.4320; 0.3179 0.8337 0.6838; 0.4378 0.8426 0.9040; 0.6369 0.1499 0.1240; 0.6171 0.1422 0.3790; 0.6363 0.1214 0.6286; 0.6185 0.1464 0.8755; 0.5663 0.4143 0.1844; 0.6848 0.4029 0.4149; 0.5755 0.3983 0.6758; 0.6884 0.4100 0.9246; 0.6790 0.6166 0.1283; 0.6081 0.6334 0.3673; 0.6367 0.6355 0.6172; 0.6215 0.6524 0.8704; 0.5675 0.9126 0.1750; 0.6720 0.9001 0.4213; 0.5586 0.8801 0.6838; 0.6823 0.9133 0.9366; 0.8831 0.1205 0.1283; 0.8655 0.1029 0.3776; 0.8877 0.1039 0.6271; 0.8663 0.1124 0.8732; 0.8122 0.3698 0.1844; 0.9317 0.3341 0.4338; 0.8191 0.3393 0.6792; 0.9394 0.3411 0.9354; 0.9297 0.6444 0.1024; 0.8538 0.5990 0.3563; 0.8826 0.6040 0.6154; 0.8731 0.6019 0.8680; 0.8165 0.8488 0.1782; 0.9261 0.8397 0.4353; 0.8122 0.8359 0.6731; 0.9277 0.8523 0.9108"}}, "notes_on_the_results": {"doubts": ["The cell that is listed as tetragonal is so only on average. It has distorted with the cell's own period, and only 58% of the Hf and Zr that could have eight bonds keep them. An undistorted tetragonal phase would lie higher."]}, "run_times": ["one phase's search with PET-MAD, and its r²SCAN+rVV10 relaxations in our DFT code, 20 runs (96 atoms): 122 to 758 s each on 8 vCPUs (AMD EPYC, AMD EPYC 9755, Intel Xeon).", "tighter r²SCAN+rVV10 relaxations of the phases in our DFT code, 14 runs (96 atoms): 68 to 108 s each on 8 vCPUs (AMD EPYC 9755).", "r²SCAN+rVV10 single points in our DFT code, with a search for lower electronic states and Bader charges (96 atoms): 2,419 s on 8 vCPUs (AMD EPYC 9755).", "the phases, bands and saddle relaxed again in r²SCAN, in our DFT code, with steps from PET-MAD (96 atoms): 2,481 s on 8 vCPUs (AMD EPYC 9755).", "tighter r²SCAN relaxations of the phases in our DFT code (96 atoms): 366 s on 8 vCPUs (AMD EPYC 9755).", "r²SCAN single points in our DFT code, with a search for lower electronic states (96 atoms): 878 s on 8 vCPUs (AMD EPYC 9755).", "the phases, bands and saddle relaxed again in PBEsol, in our DFT code, with steps from PET-MAD (96 atoms): 2,310 s on 8 vCPUs (AMD EPYC 9755).", "tighter PBEsol relaxations of the phases in our DFT code (96 atoms): 258 s on 8 vCPUs (AMD EPYC 9755).", "PBEsol single points in our DFT code, with a search for lower electronic states (96 atoms): 212 s on 8 vCPUs (AMD EPYC 9755).", "the phases, bands and saddle relaxed again in LDA, in our DFT code, with steps from PET-MAD (96 atoms): 2,069 s on 8 vCPUs (AMD EPYC 9755).", "tighter LDA relaxations of the phases in our DFT code (96 atoms): 309 s on 8 vCPUs (AMD EPYC 9755).", "LDA single points in our DFT code, with a search for lower electronic states (96 atoms): 210 s on 8 vCPUs (AMD EPYC 9755).", "HSE06 single points in our DFT code, with a search for lower electronic states (96 atoms): 75 s on one H100.", "r²SCAN+rVV10 single points in our DFT code, with a search for lower electronic states (96 atoms): 351 s on 8 vCPUs (AMD EPYC 9755)."]}